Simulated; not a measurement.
{"formula": "RbYHgBr6", "space_group": "P-31c", "property": "orbital make-up of the electronic states", "method": {"name": "r²SCAN+rVV10, with Löwdin's projections of the states", "program": "our DFT code", "known_error": "In our tests on 61 crystals, our DFT code and VASP agreed within 0.05 eV on a centre and 1 point on a share nine times in ten, but another choice of orbitals often changes a share by 10 to 60% of itself, and typically moves a centre by 0.1 eV, or by 0.3 for an early metal's d and 0.7 for a metal's p."}, "notes": ["Our DFT code projects the states on free atoms' orbitals, made orthogonal by Löwdin's method, and our own script averages over energy, so counts and shares are approximate.", "A shell's centre is the mean energy of the middle 80% of its filled states, over all its element's atoms, and its marks are the means around their 10% and 90% points. Its count includes its share of the bonds, so a formally empty shell has one too.", "Energies are from the valence-band top, and states are counted down to −17 eV. A shell may have gaps between its marks, so its centre is a mean and needn't be a level. Weight in a distant band can pull a mark far out, and the centre too.", "The shares of the highest filled and the lowest empty state are means over any states that are degenerate with them. Those within 0.3 eV can differ, since a flatter band nearby can outweigh that state.", "The d shell of Y is wide enough to take in part of the neighbours' states, so its weight in the filled states can be too high.", "These states are calculated without spin–orbit coupling, which would split Br 4p, Hg 5d and Rb 4p.", "The remaining notes are on the crystal's structure and ground state.", "The gap of a halide in r²SCAN+rVV10 is typically 25 to 35% too narrow, by our tests."], "caution": "Some of these results are doubtful; see the notes after them.", "structure": {"cell": {"a": 7.266, "c": 14.4}, "sites": [["Rb", "2b", 0, 0, 0], ["Y", "2c", "1/3", "2/3", 0.25], ["Hg", "2d", "2/3", "1/3", 0.25], ["Br", "12i", 0.0022, 0.3785, 0.1358]], "relaxed_in": "r²SCAN+rVV10", "starting_structure": "a calculated one from the Alexandria database"}, "values": {"filled_shells": {"Rb 4p": {"electrons_per_atom": 6.0, "centre_eV": -9.06, "lower_mark_eV": -9.1, "upper_mark_eV": -9.0}, "Y 4d": {"electrons_per_atom": 1.6, "centre_eV": null, "lower_mark_eV": null, "upper_mark_eV": -1.0}, "Hg 5d": {"electrons_per_atom": 10.0, "centre_eV": -5.29, "lower_mark_eV": -5.5, "upper_mark_eV": -4.2}, "Br 4p": {"electrons_per_atom": 5.5, "centre_eV": -1.29, "lower_mark_eV": -2.7, "upper_mark_eV": -0.3}}, "shares_within_0.3_eV_of_the_valence_band_top_percent": {"Br 4p": 91, "Hg 5d": 8, "the rest": 1}, "shares_within_0.3_eV_of_the_conduction_band_bottom_percent": {"Br 4p": 29, "Y 4d": 13, "the rest": 58}, "shares_of_the_highest_filled_state_percent": {"Br 4p": 91, "Hg 5d": 8, "the rest": 1}, "shares_of_the_lowest_empty_state_percent": {"Br 4p": 24, "Y 4d": 12, "the rest": 64}}, "ground_state": {"method": "r²SCAN+rVV10", "program": "our DFT code", "energy_above_hull_meV_per_atom": 46, "magnetic_order": "none"}, "notes_on_the_results": {"notes": ["Part of Y 4d lies far down, among the s bands, which pull its lower mark down to −13.2 eV, and can pull its centre too, which comes out at −2.94 eV, so neither is given as a value.", "The highest energy at which Rb 4p holds most of the states is −9.03 eV, and the next band begins 3.55 eV above that.", "The rest of the states lies in shells that aren't named, such as most elements' outer s, or in no orbital, as between the atoms. At the conduction-band bottom it is so large that the named shells are a poor description. Most metals' empty p shells aren't projected on, so their neighbours' counts and shares take in part of that weight."]}, "run_times": {"this_property": ["Our DFT code, r²SCAN+rVV10 single point with density of states (18 atoms, 48 k-points, 324-point k-mesh for the density of states): 33 s on 16 vCPUs (Intel Xeon)."]}}